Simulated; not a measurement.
{"defect": "interstitial Ga", "place": "0.0 Å into the amorphous In₃GaZn₂O₈ from interface 2, amorphous In₃GaZn₂O₈ over amorphous HfO₂", "stack": "amorphous HfO₂ on amorphous In₃GaZn₂O₈", "series": ["interstitial Ga in a stack of amorphous HfO₂ on amorphous In₃GaZn₂O₈, by its depth at interface 2, amorphous In₃GaZn₂O₈ over amorphous HfO₂"], "model": "The clean cell has 260 atoms and is 11.0 × 11.0 Å in the plane. It repeats 14 Å of amorphous In₃GaZn₂O₈ and 12 Å of amorphous HfO₂, with no vacuum. The periodic stack has 14 Å of amorphous In₃GaZn₂O₈ and 12 Å of amorphous HfO₂, with two abrupt interfaces and no hydrogen. Both glasses were melted and quenched together, with walls to keep their cations from mixing, on the learned potential NEP89, and then annealed on the learned potential PET-MAD, while a restraint kept the layers from polarising along the normal. This one was chosen from 8 that r²SCAN relaxed, by their energies, gaps, built-in fields and odd coordinations. It was quenched as InGaZnO₄, and In then replaced half of the Ga, evenly in depth and on the sites with more neighbours. r²SCAN aged it by keeping whichever of 812 local disturbances lowered it, and relaxed its atoms and its period at a fixed area. The glass rearranged on that replacement, with atoms moving by up to 2.3 Å, so a site may have other neighbours than in the InGaZnO₄ stack. The disorder of so small a cell leaves a built-in field of about 0.4 V/nm in the amorphous In₃GaZn₂O₈, in r²SCAN. It is one model of many possible local structures.", "method": "Plane-wave PAW DFT in our DFT code, with waves that fade out about a cutoff of 510 eV and end at 561, the one k-point (¼, ¼, ¼) and 0.01 eV of Gaussian smearing. The meta-GGA r²SCAN and the screened hybrid HSE06 each relaxed all the atoms, at a fixed lattice. The learned potential PET-MAD, which knows no charge, relaxed 76 starts near this site and proposed 32 forms. Rough neutral single points, and then the relaxed states' orbitals, suggested which charges could be stable with the Fermi level between about -0.2 and 3.9 eV on HSE06's scale below. No charge past ±4 was tried, nor past ±2 in a cell that differs from the clean one only by an O atom or an added H. r²SCAN relaxed the likeliest forms, and some that were built by rule, with the charge +3, +2, +1 or 0. In each charge that it held, it also relaxed any new form among the lowest two that another learned potential found from those forms and 32 or more distortions. That search had two rounds, whose starts and forms are counted together, repeats included. The second had more and other distortions, and handed up to twice as many forms to r²SCAN. HSE06 relaxed the lowest of them and further starts, with the charge +3, +2 or +1. Each charge's lowest state was then solved again, in every functional, with a free spin and a search for lower electronic states. A charge counts only if it stays at the defect. Its periodic images are removed by this study's own solution of Komsa and Pasquarello's model, with a Gaussian charge and a fitted dipole between layers of calculated permittivity, lined up at the far atoms. As a check, HSE06 relaxed each state again in a cell of twice the area, without that search. A layer's band edges are calculated apart, in the same functional on a k-mesh, and lined up by the potential at its inner atoms. They are the bulk material's, and lack a thin layer's confinement, though a monolayer's are those of the lone sheet. A crystal's have r²SCAN's shift from spin–orbit coupling, which nothing else has, and a glass's lie in the tails of its bands. No energy has vibrations or temperature.", "known_errors": "Against 10 measured levels of dangling bonds at Si and SiC under SiO₂, HSE06 was 0.58 eV off on average (28% of the gap). That failed our check, as it did no better between like cases than predicting no change. On Si its +1/0 levels were on average 0.31 eV too low (28%), and its 0/−1 levels 0.13 eV too high (12%). On SiC those of a C adatom over a second-layer C, which may not be the measured centre, were 2.01 eV too high (62%). Against 46 measured levels of main-group defects in bulk crystals, placed in the middle of such stacks' channels, HSE06 gave a value for 43, and was 0.13 eV off on average (7% of the gap). That missed our marks, but beat predicting no change between like cases. Against 24 measured levels of transition metals placed likewise, HSE06 was 0.18 eV off on average (13% of the gap). That passed our check. Against 9 measured levels in insulators, which are less surely assigned, HSE06 gave a value for 7, and was 0.54 eV off on average (8% of the insulator's calculated gap), mostly too low. That missed our marks, but beat predicting no change between like cases. Against 36 measured valence offsets at insulators, HSE06 was 0.73 eV off on average (36% of their size), mostly too low. That missed our marks, but beat predicting no change between like cases. HSE06's isotropic hyperfine couplings were a median of 22% from 9 measured ones. That missed our marks, but beat predicting no change between like cases. A 4×4 k-mesh moved r²SCAN's formation energies of seven defects by up to 0.03 eV (about 1%) in a stack on Si that is 12 Å wide, and a Si vacancy's by 0.18 eV (about 5%) in one of 11 Å. The search for forms had one round unless the method says two, and it can miss a lower one, above all in a glass. After one round, a harder search put some charge over 0.1 eV lower in r²SCAN in 18 of 70 random defects, by 0.55 eV on average (19% of those formation energies) and up to 1.3. After two, a third round did so in 8 of 50 others, by 0.47 eV on average (23% of those formation energies) and up to 1.0. A state with fewer than two unpaired electrons had our DFT code's light search for lower electronic states, and its standard one lowered none of 180 such states. In 139 defects, VASP's r²SCAN levels on the same structures differed by 0.02 eV on average (0.8% of the first layer's HSE06 gap).", "notes": ["In HSE06 these atoms have left their sites in the clean stack, by up to 1.6 Å: in charge +3, In38. The energies and levels of such a charge include that rearrangement.", "In HSE06's charge +3, +2 and +1 the stack has rebonded well beyond the defect, and an atom over 5 Å away has moved by over 1 Å. Its energy and levels include that rearrangement.", "A cell of twice the area moves HSE06's energy of charge +3 by +0.39 eV and +1 by +0.18 eV, so the values aren't converged to better than that.", "In HSE06's charge +2 the atoms that have moved or rebonded reach nearly or right across the cell, so that form may need its own periodic images. A cell of twice the area gave no check of it.", "A level within about 1 eV of an edge of amorphous In₃GaZn₂O₈ may be that of a carrier which the glass traps by itself, beside the defect.", "At a level outside the gap of amorphous In₃GaZn₂O₈, one of the two charges would in time give its carrier to those bands. It stays at the defect here, since this thin cell's gap is wider or its own atoms hold it."], "conventions": "Edges, levels and orbitals count from each functional's own valence edge of amorphous In₃GaZn₂O₈, where that layer comes nearest to the defect. A formation energy has the Fermi level there, and exchanges atoms with α-Ga. A solid element has its r²SCAN structure, a dense k-mesh, and no spin unless it's Cr, Mn, Fe, Co or Ni. A hybrid's energy for a metal is a doubtful zero, as the program often warned there of an unstable state, and its search lowered Co and Ni by 0.1 to 0.3 eV an atom. Atoms keep their numbers in the clean stack. The near atoms' places count from the defect's centre, with z across the layers. Each is at its periodic image nearest that, so a bond may cross the cell's edge. An IAO charge is an atom's charge in our DFT code's intrinsic atomic orbitals. A distortion includes any shift of whole layers against each other, which so small a cell can exaggerate.", "band_edges_eV": {"HSE06": {"amorphous In₃GaZn₂O₈": {"valence": 0.0, "conduction": 2.26}, "amorphous HfO₂": {"valence": 0.04, "conduction": 5.59}}, "HISS": {"amorphous In₃GaZn₂O₈": {"valence": 0.0, "conduction": 3.19}, "amorphous HfO₂": {"valence": 0.04, "conduction": 6.39}}, "TASK": {"amorphous In₃GaZn₂O₈": {"valence": 0.0, "conduction": 2.07}, "amorphous HfO₂": {"valence": -0.15, "conduction": 5.17}}, "r²SCAN": {"amorphous In₃GaZn₂O₈": {"valence": 0.0, "conduction": 1.18}, "amorphous HfO₂": {"valence": -0.07, "conduction": 4.38}}}, "lowest held charges as the Fermi level rises through the gap of amorphous In₃GaZn₂O₈": {"HSE06": ["+3"], "HISS": ["+3"], "TASK": ["+3"], "r²SCAN": ["+3"]}, "charge_transition_levels": [{"charges": "+3/+2", "eV": {"HSE06": 4.08, "HISS": 4.62, "TASK": 3.47, "r²SCAN": 3.21}, "against amorphous In₃GaZn₂O₈": {"over the conduction edge": ["HSE06", "HISS", "TASK", "r²SCAN"]}, "in_HSE06": {"both_charges_can_be_the_lowest": false, "mass_weighted_distortion_angstrom_root_u": 25.1, "note": "The two charges differ in their bonds, so the distortion and any relaxation energy include that rebonding, which may have a barrier.", "from the edges of amorphous In₃GaZn₂O₈, eV": {"over_valence": 4.08, "under_conduction": -1.82}, "from the edges of amorphous HfO₂, eV": {"over_valence": 4.04, "under_conduction": 1.51}, "at the fixed atoms of charge +2": {"vertical_level_eV": 0.92, "relaxation_energy_eV": 3.16}}}, {"charges": "+3/+1", "eV": {"HSE06": 3.12, "HISS": 3.68, "TASK": 2.55, "r²SCAN": 2.31}, "against amorphous In₃GaZn₂O₈": {"over the conduction edge": ["HSE06", "HISS", "TASK", "r²SCAN"]}, "in_HSE06": {"both_charges_can_be_the_lowest": true, "mass_weighted_distortion_angstrom_root_u": 30.2, "note": "The two charges differ in their bonds, so the distortion and any relaxation energy include that rebonding, which may have a barrier.", "from the edges of amorphous In₃GaZn₂O₈, eV": {"over_valence": 3.12, "under_conduction": -0.86}, "from the edges of amorphous HfO₂, eV": {"over_valence": 3.09, "under_conduction": 2.47}, "eV in a cell of twice the area": 3.02}}, {"charges": "+2/+1", "eV": {"HSE06": 2.17, "HISS": 2.73, "TASK": 1.63, "r²SCAN": 1.4}, "against amorphous In₃GaZn₂O₈": {"in the gap": ["HSE06", "HISS", "TASK"], "over the conduction edge": ["r²SCAN"]}, "in_HSE06": {"both_charges_can_be_the_lowest": false, "mass_weighted_distortion_angstrom_root_u": 17.8, "note": "The two charges differ in their bonds, so the distortion and any relaxation energy include that rebonding, which may have a barrier.", "from the edges of amorphous In₃GaZn₂O₈, eV": {"over_valence": 2.17, "under_conduction": 0.09}, "from the edges of amorphous HfO₂, eV": {"over_valence": 2.13, "under_conduction": 3.42}, "at the fixed atoms of charge +2": {"vertical_level_eV": 3.13, "relaxation_energy_eV": 0.96}, "at the fixed atoms of charge +1": {"vertical_level_eV": 0.99, "relaxation_energy_eV": 1.18}}}], "U = E(q+1) + E(q−1) − 2E(q), in eV, by q": {"+2": {"HSE06": -1.91, "HISS": -1.9, "TASK": -1.84, "r²SCAN": -1.81}}, "charge_states": [{"charge": "+3", "formation_energy_eV": {"HSE06": -7.3, "HISS": -8.87, "r²SCAN": -4.99}, "in_HSE06": {"net_spin_moment_mu_B": 0, "atoms": [{"atom": "Ga261", "bonds_angstrom": {"O133": 1.82, "O98": 1.857, "O62": 1.865, "O86": 1.891}, "bond_angles_degrees": [89.0, 96.6, 98.9, 115.8, 128.8, 130.9], "iao_charge": 1.01}, {"atom": "In38", "bonds_angstrom": {"O203": 2.008, "O228": 2.093, "O123": 2.192, "O134": 2.271, "O69": 2.346, "O133": 2.37}, "iao_charge": 1.2, "iao_charge_in_the_clean_stack": 1.16}, {"atom": "O62", "bonds_angstrom": {"Ga261": 1.865, "In31": 2.148, "In35": 2.246, "Hf169": 2.518}, "bond_angles_degrees": [80.8, 102.4, 106.1, 113.2, 120.4, 127.9], "iao_charge": -0.79, "iao_charge_in_the_clean_stack": -0.82}, {"atom": "O98", "bonds_angstrom": {"Ga261": 1.857, "Zn49": 2.075, "Hf148": 2.103}, "bond_angles_degrees": [100.5, 125.5, 130.8], "iao_charge": -0.94, "iao_charge_in_the_clean_stack": -0.83}, {"atom": "In39", "bonds_angstrom": {"O70": 2.096, "O225": 2.121, "O125": 2.123, "O102": 2.288, "O61": 2.311}, "iao_charge": 1.19, "iao_charge_in_the_clean_stack": 1.18}, {"atom": "O181", "bonds_angstrom": {"Ga7": 1.84, "In27": 2.098, "In36": 2.147}, "bond_angles_degrees": [115.5, 117.0, 123.9], "iao_charge": -0.8, "iao_charge_in_the_clean_stack": -0.81}, {"atom": "In40", "bonds_angstrom": {"O68": 2.025, "O77": 2.115, "O134": 2.153, "O206": 2.183, "O228": 2.337}, "iao_charge": 1.2, "iao_charge_in_the_clean_stack": 1.21}, {"atom": "O123", "bonds_angstrom": {"Ga16": 1.891, "In22": 2.145, "In38": 2.192}, "bond_angles_degrees": [91.7, 112.3, 133.8], "iao_charge": -0.8, "iao_charge_in_the_clean_stack": -0.81}], "new_bonds_angstrom": {"In35–O186": 2.38, "In38–O69": 2.35, "In38–O123": 2.19, "Zn43–O245": 2.05, "Zn49–O98": 2.07, "Zn53–O67": 2.07, "O62–Ga261": 1.86, "O86–Ga261": 1.89, "O92–Hf180": 2.32, "O98–Ga261": 1.86, "O99–Hf149": 2.33, "O99–Hf162": 2.55, "O133–Ga261": 1.82, "Hf142–O199": 2.21, "Hf169–O189": 2.41}, "broken_bonds_angstrom": {"In38–O62": 3.57, "In38–O98": 3.49, "In39–O181": 2.79, "In40–O123": 2.63, "Zn43–O133": 3.75, "Zn53–O99": 3.27, "O98–Hf169": 3.39, "Hf159–O199": 3.75}, "largest_move_of_a_host_atom_angstrom": {"within 5 Å": 1.58, "beyond": 1.2}, "included_correction_for_periodic_images_eV": 0.24, "near_atoms_angstrom": {"Ga261": [1.03, 0.29, 0.45], "O86": [0.86, 0.46, -1.42], "O133": [-0.09, -0.45, 1.68], "Ga7": [-1.29, -1.81, 0.72], "O74": [-0.01, -2.36, -0.48], "O62": [1.25, 2.14, 0.56], "O98": [2.32, -1.04, 0.51], "O107": [-2.56, -0.46, 0.88], "O224": [-2.11, 0.01, -1.78], "Ga10": [-1.51, 0.68, 2.26], "O233": [-1.76, 2.05, 1.04], "Hf148": [1.83, -2.12, -1.23], "Hf157": [-0.7, 0.98, -2.87], "O111": [-1.55, 2.62, -1.48], "Hf169": [2.66, 1.69, -1.47], "In31": [-0.4, 3.46, 0.17], "O203": [-0.3, 1.54, 3.37], "In38": [1.2, 0.21, 3.56], "O225": [-2.56, -2.8, -0.41], "O181": [-1.32, -3.09, 2.03], "O134": [3.01, 1.41, 2.89], "Zn49": [3.47, -1.75, 2.08], "In35": [2.66, 3.28, 1.89], "O228": [2.69, -1.23, 3.8], "O69": [0.02, -1.54, 4.59], "In36": [-1.94, -2.41, 3.97], "In27": [-0.21, -4.87, 1.96], "O102": [-3.9, -2.74, 2.72], "In39": [-3.66, -4.08, 0.88], "O123": [1.57, 1.0, 5.58], "O61": [-2.38, -5.36, -0.55], "In40": [3.97, 0.54, 4.61], "In22": [0.53, -0.64, 6.48], "O206": [-5.04, -0.31, 4.3], "Ga16": [1.2, 2.64, 6.43], "O70": [-3.89, -5.48, 2.42], "O125": [-5.28, -5.05, -0.07], "O77": [5.29, 2.19, 4.66], "O68": [4.29, -0.36, 6.4]}}, "change of HSE06's formation energy in a cell of twice the area, eV": 0.39, "higher_forms_without_the_electronic_search": {"HSE06": [{"eV_higher": 0.14, "net_spin_moment_mu_B": 0, "new_bonds_angstrom": {"Ga10–O231": 2.03, "In36–O222": 2.38, "In38–O69": 2.34, "In38–O123": 2.19, "Zn43–O245": 2.08, "Zn44–O230": 1.99, "Zn49–O98": 2.03, "Zn50–O125": 2.2, "Zn53–O67": 2.03, "O62–Ga261": 1.91, "O86–Ga261": 1.92, "O92–Hf180": 2.35, "O98–Ga261": 1.98, "O99–Hf149": 2.36, "O99–Hf162": 2.51, "O133–Ga261": 1.88, "Hf142–O199": 2.25, "Hf169–O189": 2.74, "O233–Ga261": 2.0}, "broken_bonds_angstrom": {"In13–O231": 2.58, "In38–O62": 3.61, "In38–O98": 3.43, "In40–O123": 2.63, "Zn43–O133": 3.53, "Zn44–O231": 2.84, "Zn50–O96": 2.49, "Zn53–O99": 3.33, "O98–Hf169": 3.1, "Hf158–O219": 3.11, "Hf159–O199": 3.74}}], "r²SCAN": [{"eV_higher": 0.14, "net_spin_moment_mu_B": 0, "new_bonds_angstrom": {"Ga10–O231": 2.05, "In38–O69": 2.35, "In38–O123": 2.21, "Zn43–O245": 2.07, "Zn44–O230": 1.99, "Zn49–O98": 2.02, "Zn50–O125": 2.18, "Zn53–O67": 2.04, "O62–Ga261": 1.91, "O86–Ga261": 1.92, "O92–Hf180": 2.34, "O98–Ga261": 1.98, "O99–Hf149": 2.4, "O99–Hf162": 2.47, "O133–Ga261": 1.89, "Hf142–O199": 2.25, "Hf169–O189": 2.7, "O233–Ga261": 2.01}, "broken_bonds_angstrom": {"In13–O231": 2.55, "In32–O233": 3.48, "In38–O62": 3.59, "In38–O98": 3.39, "In40–O123": 2.57, "Zn43–O133": 3.55, "Zn44–O231": 2.79, "Zn50–O96": 2.44, "Zn53–O99": 3.3, "O98–Hf169": 3.08, "Hf158–O219": 3.1, "Hf159–O199": 3.74}}, {"eV_higher": 0.33, "net_spin_moment_mu_B": 0, "new_bonds_angstrom": {"In38–O69": 2.45, "In38–O123": 2.3, "Zn43–O245": 2.07, "Zn49–O99": 2.16, "Zn53–O67": 2.12, "O62–Ga261": 1.89, "O86–Ga261": 1.91, "O92–Hf180": 2.37, "O98–Ga261": 1.87, "O133–Ga261": 1.91, "Hf142–O199": 2.25, "O233–Ga261": 2.01}, "broken_bonds_angstrom": {"In32–O233": 3.14, "In38–O62": 3.6, "In38–O98": 3.26, "Zn43–O133": 3.69, "Zn53–O99": 2.43, "Hf159–O199": 3.71}}, {"eV_higher": 0.39, "net_spin_moment_mu_B": 0, "new_bonds_angstrom": {"In24–O119": 2.41, "In25–O69": 2.36, "In36–O133": 2.23, "Zn49–O206": 2.13, "O74–Ga261": 1.87, "O86–Ga261": 1.82, "O92–Hf180": 2.34, "O98–Ga261": 2.08, "Hf142–O199": 2.27, "Hf144–O195": 2.58, "Hf150–O181": 2.34, "O224–Ga261": 2.03, "O233–Ga261": 1.88}, "broken_bonds_angstrom": {"In5–O195": 3.17, "In24–O206": 3.14, "In32–O233": 3.54, "In36–O181": 3.43, "In38–O133": 3.18, "O86–Hf148": 3.21, "Hf159–O199": 3.71}}, {"eV_higher": 0.49, "net_spin_moment_mu_B": 0, "new_bonds_angstrom": {"In35–O186": 2.35, "Zn43–O245": 2.1, "O62–Ga261": 1.93, "O86–Ga261": 1.86, "O92–Hf180": 2.37, "O98–Ga261": 1.95, "O133–Ga261": 1.97, "Hf142–O199": 2.23, "O233–Ga261": 1.95}, "broken_bonds_angstrom": {"In32–O233": 3.0, "In38–O62": 3.08, "Zn43–O133": 3.68, "Hf159–O199": 3.7}}, {"eV_higher": 0.68, "net_spin_moment_mu_B": 0, "new_bonds_angstrom": {"Zn53–O67": 2.07, "O74–Ga261": 1.95, "O86–Ga261": 1.84, "O92–Hf180": 2.36, "O98–Ga261": 1.94, "O99–Hf162": 2.53, "O133–Ga261": 2.12, "Hf142–O199": 2.32, "O233–Ga261": 1.92}, "broken_bonds_angstrom": {"In32–O233": 3.48, "Zn53–O99": 2.73, "O86–Hf148": 3.11, "Hf159–O199": 3.72}}, {"eV_higher": 0.82, "net_spin_moment_mu_B": 0, "new_bonds_angstrom": {"In25–O69": 2.45, "In27–O240": 2.27, "In31–O61": 2.44, "In35–O186": 2.27, "In36–O133": 2.22, "Zn43–O245": 2.07, "O62–Ga261": 1.85, "O86–Ga261": 1.84, "O92–Hf180": 2.33, "O98–Ga261": 1.82, "Hf142–O199": 2.16, "Hf150–O181": 2.59, "Hf169–O189": 2.35, "O233–Ga261": 1.83}, "broken_bonds_angstrom": {"In31–O233": 2.51, "In32–O233": 3.23, "In36–O181": 3.2, "In38–O62": 3.39, "In38–O133": 2.69, "Zn43–O133": 3.08, "O98–Hf169": 3.21, "Hf159–O199": 3.72}}]}}, {"charge": "+2", "formation_energy_eV": {"HSE06": -3.23, "HISS": -4.24, "r²SCAN": -1.78}, "in_HSE06": {"net_spin_moment_mu_B": 1, "atoms": [{"atom": "Ga261", "bonds_angstrom": {"O86": 1.866, "O62": 1.879, "O98": 1.88, "Ga10": 2.768}, "bond_angles_degrees": [88.8, 95.4, 99.5, 104.6, 104.8, 153.3], "iao_charge": 0.69}, {"atom": "In27", "bonds_angstrom": {"O181": 2.016, "O81": 2.084, "O75": 2.099, "O240": 2.237, "O234": 2.255}, "iao_charge": 1.17, "iao_charge_in_the_clean_stack": 1.16}, {"atom": "O207", "bonds_angstrom": {"Hf149": 2.059, "In31": 2.097, "Hf150": 2.217}, "bond_angles_degrees": [105.9, 113.8, 117.8], "iao_charge": -0.81, "iao_charge_in_the_clean_stack": -0.83}, {"atom": "In32", "bonds_angstrom": {"O230": 2.104, "O93": 2.171, "O70": 2.198, "O233": 2.224, "O231": 2.242, "O75": 2.368}, "iao_charge": 1.18, "iao_charge_in_the_clean_stack": 1.17}, {"atom": "O192", "bonds_angstrom": {"Hf152": 2.073, "Hf155": 2.106, "Hf151": 2.249}, "bond_angles_degrees": [109.2, 110.2, 136.6], "iao_charge": -0.78, "iao_charge_in_the_clean_stack": -0.8}, {"atom": "In36", "bonds_angstrom": {"O220": 2.051, "O69": 2.154, "O133": 2.216, "O102": 2.236, "O240": 2.326, "O222": 2.439}, "iao_charge": 1.19, "iao_charge_in_the_clean_stack": 1.18}, {"atom": "O181", "bonds_angstrom": {"Ga7": 1.856, "In27": 2.016, "In39": 2.164, "Hf150": 2.503}, "bond_angles_degrees": [84.0, 87.4, 102.0, 113.8, 120.1, 133.9], "iao_charge": -0.81, "iao_charge_in_the_clean_stack": -0.81}, {"atom": "In38", "bonds_angstrom": {"O203": 2.041, "O228": 2.063, "O98": 2.073, "O134": 2.15}, "bond_angles_degrees": [88.1, 97.6, 98.8, 113.2, 114.3, 130.5], "iao_charge": 1.18, "iao_charge_in_the_clean_stack": 1.16}], "new_bonds_angstrom": {"Ga10–Ga261": 2.77, "In25–O69": 2.48, "In27–O240": 2.24, "In31–O61": 2.4, "In35–O186": 2.23, "In36–O133": 2.22, "Zn43–O245": 2.06, "O62–Ga261": 1.88, "O86–Ga261": 1.87, "O92–Hf180": 2.34, "O98–Ga261": 1.88, "Hf142–O199": 2.16, "Hf150–O181": 2.5, "Hf169–O189": 2.4}, "broken_bonds_angstrom": {"In27–O207": 2.7, "In32–O192": 2.67, "In36–O181": 3.33, "In38–O62": 3.3, "Zn43–O133": 3.09, "O98–Hf169": 2.99, "Hf159–O199": 3.72}, "largest_move_of_a_host_atom_angstrom": {"within 5 Å": 0.89, "beyond": 1.3}, "hirshfeld_spins": {"Ga261": 0.39, "O98": 0.09, "Ga10": 0.07, "O233": 0.06}, "hyperfine_couplings_MHz": [{"atom": "Ga261", "isotope": "Ga-69", "isotropic": 3461.0, "principal_values": [3366.5, 3370.2, 3646.3]}, {"atom": "O233", "isotope": "O-17", "isotropic": -59.2, "principal_values": [-78.9, -49.6, -49.0]}, {"atom": "O98", "isotope": "O-17", "isotropic": -32.3, "principal_values": [-64.4, -16.7, -15.7]}, {"atom": "Ga10", "isotope": "Ga-69", "isotropic": 32.5, "principal_values": [20.4, 21.1, 55.9]}], "localised_orbitals": [{"eV": 1.33, "spin": "up", "filling": 1.0, "share_on_the_near_atoms": 0.87, "largest_shares": {"Ga261": 0.37, "O98": 0.09, "O233": 0.08, "O62": 0.06}}, {"eV": 2.94, "spin": "down", "filling": 0.0, "share_on_the_near_atoms": 0.43, "largest_shares": {"Ga261": 0.15, "O98": 0.04, "Ga10": 0.03, "O233": 0.03}}], "included_correction_for_periodic_images_eV": 0.1, "near_atoms_angstrom": {"Ga261": [0.26, 0.7, 0.13], "O98": [1.71, -0.4, 0.58], "O86": [0.75, 0.55, -1.67], "O74": [-0.15, -2.19, -0.55], "Ga7": [-1.39, -2.01, 0.79], "O62": [1.05, 2.38, 0.39], "Ga10": [-1.52, 0.43, 2.23], "Hf148": [1.7, -1.8, -1.16], "O107": [-2.61, -0.57, 0.87], "O133": [-0.64, -1.35, 2.43], "O224": [-2.19, -0.01, -1.85], "O233": [-1.93, 1.98, 1.11], "In38": [1.52, -0.02, 2.6], "Hf157": [-0.83, 1.0, -2.99], "O203": [-0.04, 1.22, 3.04], "O111": [-1.61, 2.53, -1.53], "Hf169": [2.59, 1.65, -1.42], "Hf152": [-3.18, 1.17, -0.44], "In31": [-0.7, 3.62, 0.15], "O181": [-1.38, -3.82, 1.18], "Hf150": [-1.03, -4.08, -1.29], "O134": [3.13, 1.39, 2.78], "O222": [-2.65, 0.09, 3.65], "O228": [2.6, -1.3, 3.81], "O231": [-4.38, 1.28, 1.49], "O75": [-1.38, 4.29, 2.04], "In36": [-1.9, -2.2, 4.04], "O81": [1.6, -3.99, 2.62], "O192": [-4.0, 3.05, -0.76], "In32": [-3.53, 3.33, 1.86], "O234": [1.06, 4.23, 2.94], "O102": [-3.67, -2.71, 2.77], "O207": [0.27, 5.42, -0.3], "Hf151": [-2.76, 4.2, -2.24], "In27": [-0.19, -5.0, 2.3], "In39": [-3.45, -4.37, 0.84], "O69": [-0.11, -2.19, 5.23], "O93": [-2.84, 3.14, 3.91], "Hf149": [1.98, 5.32, -1.45], "O240": [-1.32, -4.45, 4.14], "Hf155": [5.09, 3.93, -0.62], "O230": [5.45, 3.7, 1.38], "O220": [-3.16, -2.14, 5.66], "O70": [-3.84, 5.41, 2.49]}}, "higher_forms_without_the_electronic_search": {"r²SCAN": [{"eV_higher": 0.33, "net_spin_moment_mu_B": 1, "new_bonds_angstrom": {"In31–O86": 2.21, "In31–O205": 2.29, "In31–O244": 2.11, "In31–Ga261": 2.77, "Zn53–O67": 2.05, "O62–Ga261": 1.84, "O75–Ga261": 1.88, "O92–Hf180": 2.31, "O99–Hf149": 2.34, "O99–Hf162": 2.62, "Hf142–O199": 2.3, "O203–Ga261": 1.99, "O233–Ga261": 1.85}, "broken_bonds_angstrom": {"In31–O62": 2.78, "In31–O75": 3.7, "In31–O207": 2.78, "In31–O233": 3.11, "Zn53–O99": 3.11, "O86–Hf148": 3.39, "Hf158–O219": 3.06, "Hf159–O199": 3.76, "Hf166–O184": 2.87}}]}}, {"charge": "+1", "formation_energy_eV": {"HSE06": -1.06, "HISS": -1.51, "r²SCAN": -0.38}, "in_HSE06": {"net_spin_moment_mu_B": 0, "atoms": [{"atom": "Ga261", "bonds_angstrom": {"O86": 1.87, "O98": 2.003, "O74": 2.036, "Ga10": 2.631}, "bond_angles_degrees": [81.2, 85.8, 96.0, 108.3, 115.4, 151.0], "iao_charge": 0.48}, {"atom": "In27", "bonds_angstrom": {"O181": 2.022, "O75": 2.085, "O81": 2.118, "O240": 2.187, "O234": 2.193}, "iao_charge": 1.16, "iao_charge_in_the_clean_stack": 1.16}, {"atom": "O207", "bonds_angstrom": {"Hf149": 2.044, "In31": 2.081, "Hf150": 2.198}, "bond_angles_degrees": [107.4, 116.9, 133.4], "iao_charge": -0.8, "iao_charge_in_the_clean_stack": -0.83}, {"atom": "In36", "bonds_angstrom": {"O220": 2.018, "O133": 2.135, "O69": 2.178, "O102": 2.238, "O240": 2.338, "O222": 2.379}, "iao_charge": 1.17, "iao_charge_in_the_clean_stack": 1.18}, {"atom": "O181", "bonds_angstrom": {"Ga7": 1.866, "In27": 2.022, "In39": 2.278, "Hf150": 2.316}, "bond_angles_degrees": [89.8, 89.9, 92.0, 117.8, 125.1, 131.2], "iao_charge": -0.8, "iao_charge_in_the_clean_stack": -0.81}, {"atom": "In38", "bonds_angstrom": {"O203": 2.058, "O134": 2.071, "O98": 2.106, "O228": 2.155, "O62": 2.309}, "iao_charge": 1.14, "iao_charge_in_the_clean_stack": 1.16}, {"atom": "O133", "bonds_angstrom": {"Ga7": 1.905, "Ga10": 2.082, "Zn43": 2.098, "In36": 2.135}, "bond_angles_degrees": [90.0, 91.5, 100.5, 110.2, 129.2, 131.4], "iao_charge": -0.9, "iao_charge_in_the_clean_stack": -0.9}, {"atom": "Hf159", "bonds_angstrom": {"O131": 2.02, "O198": 2.104, "O64": 2.107, "O129": 2.123, "O140": 2.158, "O217": 2.253}, "iao_charge": 1.57, "iao_charge_in_the_clean_stack": 1.59}], "new_bonds_angstrom": {"Ga10–Ga261": 2.63, "In25–O69": 2.42, "In27–O240": 2.19, "In36–O133": 2.13, "In36–O222": 2.38, "O74–Ga261": 2.04, "O86–Ga261": 1.87, "O92–Hf180": 2.36, "O98–Ga261": 2.0, "Hf142–O199": 2.28, "Hf150–O181": 2.32}, "broken_bonds_angstrom": {"In27–O207": 3.1, "In36–O181": 3.64, "In38–O133": 3.24, "Hf159–O199": 3.7}, "largest_move_of_a_host_atom_angstrom": {"within 5 Å": 1.1, "beyond": 1.16}, "localised_orbitals": [{"eV": 1.36, "spin": "both", "filling": 1.0, "share_on_the_near_atoms": 0.82, "largest_shares": {"Ga261": 0.33, "Ga10": 0.07, "O98": 0.07, "O233": 0.07}}], "included_correction_for_periodic_images_eV": 0.02, "near_atoms_angstrom": {"Ga261": [0.0, 0.0, 0.0], "O86": [0.61, 0.57, -1.67], "O98": [1.96, -0.28, 0.28], "O74": [-0.06, -1.98, -0.46], "Ga10": [-1.41, 0.38, 2.19], "Ga7": [-1.48, -2.09, 0.82], "O62": [1.32, 2.32, 0.67], "In38": [1.65, 0.59, 2.17], "O224": [-2.2, -0.04, -1.8], "O107": [-2.68, -0.59, 0.91], "Hf148": [1.86, -1.9, -1.19], "O233": [-1.92, 1.97, 1.15], "O133": [-0.75, -1.57, 2.51], "Hf169": [2.45, 1.46, -1.2], "Hf157": [-0.88, 1.01, -2.99], "O111": [-1.61, 2.51, -1.5], "In31": [-0.49, 3.3, 0.25], "O203": [-0.04, 1.19, 3.19], "O181": [-1.26, -3.93, 1.01], "Zn43": [0.93, -2.25, 3.56], "O228": [2.43, -0.94, 3.46], "Hf150": [-1.06, -4.13, -1.29], "O222": [-2.63, 0.09, 3.62], "O134": [3.29, 1.69, 2.8], "O81": [1.51, -3.83, 2.58], "O75": [-1.32, 4.24, 1.98], "In36": [-2.05, -2.17, 4.09], "O207": [0.07, 5.12, -0.59], "O102": [-3.75, -2.73, 2.74], "O234": [1.06, 4.35, 3.06], "In27": [-0.23, -5.02, 2.37], "In39": [-3.5, -4.29, 0.83], "O69": [-0.16, -2.16, 5.18], "Hf149": [1.94, 5.22, -1.42], "O240": [-1.4, -4.41, 4.12], "O131": [1.58, 0.71, -6.1], "O220": [-3.27, -2.15, 5.7], "O217": [0.84, 3.67, -5.96], "O140": [-0.64, 1.77, -6.96], "Hf159": [1.42, 2.15, -7.51], "O198": [3.22, 1.4, -8.3], "O64": [2.56, 3.87, -7.91], "O129": [0.45, 1.92, -9.39]}}, "change of HSE06's formation energy in a cell of twice the area, eV": 0.18, "higher_forms_without_the_electronic_search": {"r²SCAN": [{"eV_higher": 0.06, "net_spin_moment_mu_B": 0, "new_bonds_angstrom": {"Ga10–Ga261": 2.53, "In25–O69": 2.4, "In27–O240": 2.26, "In31–O61": 2.47, "In35–O186": 2.27, "In36–O133": 2.16, "Zn43–O245": 2.09, "O62–Ga261": 1.99, "O86–Ga261": 1.9, "O92–Hf180": 2.35, "O98–Ga261": 1.97, "Hf142–O199": 2.22, "Hf150–O181": 2.45, "Hf169–O189": 2.8}, "broken_bonds_angstrom": {"In27–O207": 2.67, "In32–O192": 2.61, "In36–O181": 3.36, "In38–O62": 3.14, "In38–O133": 2.6, "Zn43–O133": 2.96, "Hf159–O199": 3.69}}, {"eV_higher": 0.16, "net_spin_moment_mu_B": 0, "new_bonds_angstrom": {"In36–O133": 2.22, "In38–O69": 2.16, "In38–O123": 2.42, "In38–Ga261": 2.45, "Zn43–O245": 1.98, "Zn49–O206": 2.24, "O62–Ga261": 1.91, "O98–Ga261": 1.81, "O134–Ga261": 1.96}, "broken_bonds_angstrom": {"In24–O206": 3.02, "In38–O62": 3.99, "In38–O98": 3.79, "In38–O134": 3.3, "Zn43–O133": 3.51}}, {"eV_higher": 0.4, "net_spin_moment_mu_B": 0, "new_bonds_angstrom": {"In5–O260": 2.5, "Ga7–Ga261": 2.37, "In25–O69": 2.34, "In36–O133": 2.26, "Zn49–O206": 2.19, "O86–Ga261": 1.85, "O99–Hf162": 2.52, "Hf144–O195": 2.54, "O224–Ga261": 2.11, "O233–Ga261": 2.01}, "broken_bonds_angstrom": {"In5–O195": 3.24, "In24–O206": 3.09, "In32–O233": 3.31, "In38–O133": 2.93, "Zn53–O99": 2.46, "O86–Hf148": 3.39}}]}}], "charges_tried_and_not_held": {"r²SCAN": {"0": "an electron lay in the stack's own empty states, wholly or in part"}}, "agreement_of_the_functionals": {"formation_energies_of_one_sign": "3 of 3"}, "run_times": ["r²SCAN relaxation in our DFT code, 19 runs (260 to 261 atoms): 135 to 1,295 s each on 16 vCPUs (AMD EPYC, Intel Xeon, Intel Xeon 6975P-C).", "search of the defect's forms with the learned potential PET-MAD, 2 runs (261 atoms): 365 to 436 s each on 16 vCPUs (AMD EPYC).", "r²SCAN single point with a search for lower states in our DFT code (260 atoms): 209 s on 32 vCPUs (AMD EPYC).", "r²SCAN rough single points on the proposed forms in our DFT code, 8 runs (261 atoms): 129 to 310 s each on 16 vCPUs (AMD EPYC, AMD EPYC 9755, Intel Xeon 6975P-C).", "relaxations with a learned potential, and not DFT, 6 runs (261 atoms): 6 to 25 s each on one shared H100.", "r²SCAN single point with a search for lower states in our DFT code, 3 runs (261 atoms): 19 to 21 s each on one H100.", "r²SCAN relaxation in our DFT code, 13 runs (260 to 261 atoms): 17 to 42 s each on one H100.", "HSE06 relaxation in our DFT code (260 atoms): 35 s on one H200.", "HSE06 single point with a search for lower states in our DFT code (260 atoms): 1,199 s on 32 vCPUs (AMD EPYC).", "HSE06 relaxation in our DFT code, 8 runs (261 to 521 atoms): 24 to 221 s each on one H100.", "HSE06 single point with a search for lower states in our DFT code, 6 runs (261 atoms): 65 to 120 s each on one H100.", "HISS single point with a search for lower states in our DFT code, 3 runs (261 atoms): 82 to 96 s each on one H100.", "HISS single point with a search for lower states in our DFT code (260 atoms): 1,479 s on 32 vCPUs (AMD EPYC).", "TASK single point with a search for lower states in our DFT code, 3 runs (261 atoms): 19 to 26 s each on one H100.", "TASK single point with a search for lower states in our DFT code (260 atoms): 177 s on 32 vCPUs (AMD EPYC)."]}